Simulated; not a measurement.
{"formula": "ZrSiO4", "space_group": "I4_1/amd", "property": "a dopant's or impurity's charge states, levels and formation energy", "of": {"defect": "interstitial Li"}, "series": ["Guests between the atoms in ZrSiO4 (I4_1/amd)", "Li between the atoms in different crystals"], "results": {"r²SCAN": {"method": {"name": "r²SCAN supercell at one k-point, searched from several starting structures in PBEsol, corrected for its size, and set against HSE06's band edges, with the energies of the states that are stable or nearly so from a larger supercell of 252 atoms", "program": "VASP 6.6.1 for the supercells and the alignment of the band edges, and our DFT code for the host's permittivities, gap in HSE06 and competing phases, with our own scripts for the search, the relaxations and the size correction", "known_error": "As it's run here, against 10 measured levels of interstitials (all in Si or Ge), this method was 0.08 eV off on average, or 7% of the gap (18% at worst), where guessing mid-gap is 27% off. Any that it didn't find in the gap (2) count as at its edge. That passed our mark. The tests of the method as it's run here weren't blind: the calculation, and our rules for which values count, were refined after results on those cases had been seen, though nothing was fitted to them. Formation energies were checked only for 8 interstitial 3d metals in Si, and were 0.43 eV (16%) from measured ones on average, and mostly too low.", "formation_energies": "They are VASP's, all lowered by 0.04 eV, which is our DFT code's difference from it on single points at a charge of +1, each with its own elements. That is because VASP's PAW files here are lighter."}, "values": {"host_band_gap_in_HSE06_eV": 6.45, "stable_charges": [1, 0], "further_charges_may_be_stable": true, "transition_levels": [{"charges": "+1/0", "rests_on": "the carrier's orbital in the distorted cell without it, which avoids self-interaction", "above_valence_band_eV": 5.29, "below_conduction_band_eV": 1.16, "kind": "electron localised at the defect"}], "formation_energy_with_fermi_level_at_valence_band_top_eV": {"+1": -3.34, "0": 1.95}, "formation_energy_with_fermi_level_in_mid_gap_eV": -0.12, "growth_for_these_energies": {"favours_the_defect": "most", "chemical_potentials_from_elements_at_0_K_eV": {"Li": -1.23}, "in_equilibrium_with": ["solid ZrSi from the Materials Project", "solid Li₂SiO₃ from the Materials Project", "solid ZrO₂ from the Materials Project"]}, "unpaired_electrons": {"+1": 0, "0": 1}, "capture_of_a_carrier": {"charge_before": 0, "captures": "hole", "zero_phonon_line_eV": 5.29, "relaxation_energy_eV": 0.83, "mean_phonon_energy_meV": 93, "huang_rhys_factor": 8.8, "classical_barrier_to_nonradiative_capture_eV": 6.03, "emission_peak_if_radiative_eV": 4.46, "emission_width_at_300_K_eV": 0.67}}, "bader_charges": {"method": "Bader's partition of r²SCAN's density in our DFT code, on VASP's structures and spins, in units of e. They are usually much smaller than formal charges.", "by_the_cell's_charge": {"+1": {"guest": 0.87, "nearest_neighbours": [{"element": "O", "count": 4, "mean_charge": -1.56, "in_the_perfect_crystal": -1.52}]}}}, "second_code": {"method": "Our DFT code repeated the stable states in r²SCAN as single points on VASP's structures and spins, with its own PAW files and its own energies of the elements. It then searched each for a lower electronic state, with the spin free and the atoms held. The structures, the band edges, any change in a larger supercell and any hydrogen-like estimate are taken from the first calculation, so those aren't checked. For a localised carrier only the closed shell at its structure was repeated, since its energy is taken from that.", "levels_above_valence_band": {"(+1/0)": {"VASP_eV": 5.29, "dft_eV": 5.29, "difference_as_percent_of_the_gap": 0.1}}, "formation_energy_from_the_elements_in_mid_gap": {"VASP_eV": -1.31, "dft_eV": -1.35, "difference_as_percent": -2.7}, "search_by_charge": {"+1": "It found no state more than 0.05 eV lower."}}}, "HSE06": {"method": {"name": "HSE06 supercell at one k-point, with the atoms relaxed from where r²SCAN left them after a search in PBEsol, and corrected for its size, with r²SCAN's changes of energy in a larger supercell of 252 atoms", "program": "Our DFT code, after the semilocal runs in VASP 6.6.1, with our own scripts for the search, the relaxations and the size correction", "known_error": "As it's run here, against 9 measured levels of interstitials (all in Si or Ge), this method was 0.13 eV off on average, or 12% of the gap (28% at worst), where guessing mid-gap is 26% off. Any that it didn't find in the gap (2) count as at its edge. That missed our pass mark, since it lacked over a fifth of the levels. It gave no value for 1 more. The tests of the method as it's run here weren't blind: the calculation, and our rules for which values count, were refined after results on those cases had been seen, though nothing was fitted to them."}, "values": {"host_band_gap_eV": 6.46, "stable_charges": [1, 0], "further_charges_may_be_stable": true, "transition_levels": [{"charges": "+1/0", "above_valence_band_eV": 5.78, "below_conduction_band_eV": 0.68}], "capture_of_a_carrier": {"charge_before": 0, "captures": "hole", "zero_phonon_line_eV": 5.78, "relaxation_energy_eV": 0.89, "mean_phonon_energy_meV": 92, "huang_rhys_factor": 9.7, "classical_barrier_to_nonradiative_capture_eV": 6.74, "emission_peak_if_radiative_eV": 4.89, "emission_width_at_300_K_eV": 0.69}}}, "DD-RSH-CAM": {"method": {"name": "DD-RSH-CAM supercell at one k-point, with the atoms relaxed from where r²SCAN left them after a search in PBEsol, and corrected for its size, with r²SCAN's changes of energy in a larger supercell of 252 atoms", "program": "Our DFT code, after the semilocal runs in VASP 6.6.1, with our own scripts for the search, the relaxations and the size correction", "known_error": "As it's run here, against 9 measured levels of interstitials (all in Si or Ge), this method was 0.23 eV off on average, or 20% of the gap (54% at worst), and mostly too high, where guessing mid-gap is 26% off. Any that it didn't find in the gap (2) count as at its edge. That missed our pass mark, since it lacked over a fifth of the levels. It gave no value for 1 more. The tests of the method as it's run here weren't blind: the calculation, and our rules for which values count, were refined after results on those cases had been seen, though nothing was fitted to them."}, "values": {"host_band_gap_eV": 8.0, "stable_charges": [1, 0], "further_charges_may_be_stable": true, "transition_levels": [{"charges": "+1/0", "above_valence_band_eV": 6.67, "below_conduction_band_eV": 1.33}], "capture_of_a_carrier": {"charge_before": 0, "captures": "hole", "zero_phonon_line_eV": 6.67, "relaxation_energy_eV": 0.95, "mean_phonon_energy_meV": 93, "huang_rhys_factor": 10.2, "classical_barrier_to_nonradiative_capture_eV": 8.64, "emission_peak_if_radiative_eV": 5.72, "emission_width_at_300_K_eV": 0.72}}}}, "agreement": "The functionals r²SCAN, HSE06 and DD-RSH-CAM agree that this defect can turn positive (a donor level), and that it is stable at a charge of +1 and 0. A level counts here however deep it is, and needn't dope the crystal. Further charges may be stable in each. The one level that can be compared is (+1/0): r²SCAN, HSE06 and DD-RSH-CAM put it 82%, 89% and 83% of the way up their gaps, and differ by 7% of the gap. These results aren't independent: the hybrids start from r²SCAN's structures and spins, or from each other's, and try no other charge, and r²SCAN takes HSE06's band edges.", "formation_energy_from_the_elements_in_mid_gap": {"about": "The guest comes from its element at 0 K, and any atom that it replaces returns to its own, so no compound limits their chemical potentials. The Fermi level is in the middle of HSE06's gap, and each method has its own lowest charge there. The elements have r²SCAN's structures and magnetic orders in each method, but for weak moments and moves worth under 0.05 eV, and any change that r²SCAN found in a larger supercell is added in each. Unless it's noted otherwise, the r²SCAN and rev-vdW-DF2 values are VASP's, shifted by our DFT code's difference from it on single points in r²SCAN. The HSE06 value comes from the same code and supercells as its levels, with no dispersion forces. The rev-vdW-DF2 value comes from single points in VASP on r²SCAN's structures and spins, at each charge within 0.5 eV of the lowest in r²SCAN. HSE06's and rev-vdW-DF2's formation energies haven't been checked against measurements.", "r²SCAN": {"program": "VASP, shifted towards our DFT code", "charge": 1, "energy_eV": -1.35}, "HSE06": {"program": "our DFT code", "charge": 1, "energy_eV": -1.34, "by_charge_with_fermi_level_at_valence_band_top_eV": {"+1": -4.57, "0": 1.21}}, "rev-vdW-DF2": {"program": "VASP, shifted towards our DFT code", "charge": 1, "energy_eV": -1.24}, "agreement": {"on_the_sign": "they agree", "spread_eV": 0.11, "spread_as_percent_of_the_mean_size": 8}}, "explaining_quantities": {"about": "These are for the first supercell, and the charges that came out stable, except those whose energy is only an estimate. Each functional relaxes from the last one's structure, and stops once it's predicted to gain under 8 meV more (16 in r²SCAN, after its first step), so distances may be a few hundredths of an Å off its own minimum, or still the last one's. One k-point can split bonds that should be equal, by as much as 6% for a soft centre in a narrow gap, and so a splitting of that size doesn't show a real distortion. A guest's move off its site may be false too. Orbitals are Kohn–Sham ones at the supercell's one k-point, which misses the band edges, and count from that functional's own valence-band top with no correction for the cell's charge, so they aren't transition levels. The nearest atoms needn't all be bonded.", "host_band_edges_on_r²SCAN's_structure_with_the_mean_potentials_aligned": {"r²SCAN": {"valence_band_top_eV": 0.0, "conduction_band_bottom_eV": 5.23}, "HSE06": {"valence_band_top_eV": -0.82, "conduction_band_bottom_eV": 5.63}}, "host_static_permittivity_in_r²SCAN_principal_values": [11.9, 12.6, 12.6], "r²SCAN": {"moments_and_shares": "within VASP's atomic spheres", "by_charge": {"+1": {"no_atom_moved_in_this_functional": true, "nearest_atoms_Å": {"O": [1.83, 1.83, 1.86, 1.87]}, "largest_move_of_a_host_atom_Å": 0.14, "the_cell's_moment_μB": 0, "highest_filled_orbital": {"eV": -0.06, "percent_on_the_guest": 0}, "lowest_empty_orbital": {"eV": 5.14, "percent_on_the_guest": 0}}, "0": {"nearest_atoms_Å": {"O": [1.84, 1.84, 1.91, 1.91]}, "largest_move_of_a_host_atom_Å": 0.12, "percent_of_the_trapped_carrier_on_the_guest": 1}}}, "HSE06": {"moments_and_shares": "Hirshfeld's and Voronoi's, in our DFT code", "by_charge": {"+1": {"nearest_atoms_Å": {"O": [1.82, 1.83, 1.86, 1.87]}, "largest_move_of_a_host_atom_Å": 0.15, "the_cell's_moment_μB": 0, "highest_filled_orbital": {"eV": -0.05, "percent_on_the_guest": 0}, "lowest_empty_orbital": {"eV": 6.41, "percent_on_the_guest": 2}}, "0": {"nearest_atoms_Å": {"O": [1.84, 1.84, 1.91, 1.91]}, "largest_move_of_a_host_atom_Å": 0.11, "the_cell's_moment_μB": 1, "moment_on_the_guest_μB": 0.02, "highest_filled_orbital": {"eV": 5.45, "percent_on_the_guest": 4}, "lowest_empty_orbital": {"eV": 6.43, "percent_on_the_guest": 0}}}}, "DD-RSH-CAM": {"moments_and_shares": "Hirshfeld's and Voronoi's, in our DFT code", "by_charge": {"+1": {"nearest_atoms_Å": {"O": [1.81, 1.82, 1.86, 1.86]}, "largest_move_of_a_host_atom_Å": 0.14, "the_cell's_moment_μB": 0, "highest_filled_orbital": {"eV": -0.06, "percent_on_the_guest": 0}, "lowest_empty_orbital": {"eV": 7.93, "percent_on_the_guest": 2}}, "0": {"nearest_atoms_Å": {"O": [1.82, 1.83, 1.89, 1.9]}, "largest_move_of_a_host_atom_Å": 0.11, "the_cell's_moment_μB": 1, "moment_on_the_guest_μB": 0.02, "highest_filled_orbital": {"eV": 5.7, "percent_on_the_guest": 4}, "lowest_empty_orbital": {"eV": 7.95, "percent_on_the_guest": 0}}}}}, "structure": {"host": {"relaxed_in": "r²SCAN", "relaxed_by": "our DFT code", "origin_choice": 2, "cell": {"a": 6.623, "c": 5.988}, "sites": [["Zr", "4a", 0, 0.75, 0.125], ["Si", "4b", 0, 0.25, 0.375], ["O", "16h", 0, 0.066, 0.1958]], "starting_structure": "a measured one from the Crystallography Open Database"}, "defect_in_r²SCAN": {"supercell_vectors_Å": [[6.623, -6.623, 5.988], [6.623, 6.623, 5.988], [-6.623, -6.623, 5.988]], "the_16_nearest_atoms_from_the_guest_by_charge_Å": {"+1": [["O", -0.31, -1.75, 0.46], ["O", 1.75, 0.31, -0.43], ["O", -1.54, 0.35, -1.0], ["O", -0.35, 1.53, 1.02], ["Si", -1.64, 1.64, 0.02], ["O", 0.54, -1.74, -1.87], ["Zr", 1.86, -1.86, 0.02], ["O", 1.74, -0.55, 1.91], ["Si", 1.79, 1.56, -1.49], ["Si", -1.56, -1.78, 1.52], ["Zr", -1.58, -1.81, -1.51], ["Zr", 1.8, 1.58, 1.54], ["O", 0.54, 1.55, -2.53], ["O", -1.56, -0.54, 2.57], ["O", 1.79, 2.75, -0.4], ["O", -2.76, -1.79, 0.43]], "0": [["O", 1.74, 0.44, -0.42], ["O", -0.44, -1.73, 0.43], ["O", -1.57, 0.39, -1.01], ["O", -0.39, 1.57, 1.03], ["Si", -1.67, 1.67, 0.01], ["Zr", 1.79, -1.8, 0.01], ["O", 0.47, -1.67, -1.92], ["O", 1.67, -0.47, 1.94], ["Si", 1.74, 1.64, -1.5], ["Zr", -1.63, -1.76, -1.5], ["Si", -1.64, -1.74, 1.51], ["Zr", 1.76, 1.62, 1.52], ["O", 0.49, 1.62, -2.54], ["O", -1.62, -0.5, 2.56], ["O", 1.74, 2.85, -0.41], ["O", -2.85, -1.74, 0.43]]}}}, "notes": {"on all the methods": ["Charges from +1 to −1 were calculated, in a supercell of 96 atoms whose images lie 11.1 Å apart. There, at one mean-value k-point, away from Γ, VASP relaxed 22 defect structures with PBEsol, and then, with r²SCAN, the best at each charge that the defect held. A relaxation stops, often at its first step in the second functional, once it is predicted to gain under 4 meV more in the first or 8 meV in the second (16 after its first step), and that gain is counted. One that runs out of steps may have up to 50 meV left. The size correction (after Kumagai and Oba) uses a static permittivity of 11.9 to 12.6 by axis. Of the structures in PBEsol, 12 began from random places, at a charge of +1. Where PBEsol left other forms near the best there, the lowest few were relaxed in r²SCAN too. That stage found no clearly lower state that is counted.", "Only its likeliest places and some random ones were calculated, so a lower one may have been missed.", "A guest that takes a host atom's site, and leaves that atom between the others, can count as this defect too, but the search often misses such forms. The values aren't compared with those of the two as separate defects, which may cost less.", "Only the nearest neighbours are listed, so longer bonds may be left out.", "Every value leaves out spin–orbit coupling, which in r²SCAN hardly changes the host's gap.", "The host was relaxed with its symmetry kept. On a coarser k-mesh that both codes took, VASP's gap with the supercell's PAW files differs from our DFT code's in HSE06 by +0.007 eV (+0.1%), and in DD-RSH-CAM by +0.024 eV (+0.3%).", "DD-RSH-CAM's share of exact exchange comes from the electronic permittivity in r²SCAN, and wasn't made self-consistent. Fitted to the screening in the random-phase approximation on r²SCAN's bands, its inverse range is 1.47 Å⁻¹.", "The search can still miss a lower structure. In 91 settled defects of a random sample, twelve further random starting structures at each charge that they held lowered the least energy at some Fermi level by over 0.1 eV in 11, in r²SCAN's first supercell. The median of those falls was 0.4 eV (17% of the gap), and the largest 1.9 eV. Counting unstable charges too, 27 of 424 states fell by over 0.1 eV. This record's values include no such further random structures.", "To scale any error here, 0.1 eV is 1.6% of this crystal's gap in HSE06. The tests and other runs of ours that the methods' notes cite mostly used earlier builds of the programs."], "on r²SCAN": ["Aligned by the mean electrostatic potential, HSE06's valence-band top lies 0.82 eV below r²SCAN's, and its conduction-band bottom 0.40 eV above r²SCAN's, whose gap is 5.23 eV with the supercell's settings. Unless it is said below, a deep level stays put while those edges move, so its depth changes by that edge's shift.", "With r²SCAN, VASP also relaxed the states that are stable or nearly so in a larger supercell, of 252 atoms whose images lie 14.5 Å apart, and corrected them likewise. That changed their energies by 0.00 eV at +1 and −0.03 eV at 0 with the electron trapped. The results include those changes, while the structures and the relaxation that follows a capture are the first cell's. Any other charge takes the change of the nearest one that was repeated without a trapped carrier. Counting from the valence-band top, the first cell alone gave (+1/0) at 5.31 eV.", "At the level (+1/0) the electron is localised on a single Zr (one with 8 O neighbours). Its energy is taken from the orbital that it fills, in the distorted cell with that orbital empty, since r²SCAN would spread it out, and moves with the conduction-band bottom from r²SCAN to HSE06. It isn't known whether the defect can turn negative, since no starting structure put a second electron into the first one's distortion.", "At a charge of +1, it has 4 O at 1.83 to 1.87 Å. At a charge of 0 the defect has the localised electron. 84% of its orbital is on one Zr. The Zr's 8 bonds to O, of 2.07 to 2.31 Å, lengthen by between 0.03 and 0.08 Å.", "From its element at 0 K, whatever else that would form, it costs 1.23 eV less.", "At a charge of 0 the defect can capture a hole from the valence-band top, which frees 5.29 eV. The atoms then move, by 1.1 amu^½ Å in mass-weighted distance, and give 0.83 eV to phonons, so the emission peaks at 4.46 eV. Of that relaxation, 0.33 eV is the correction for the cell's size, mostly for the ions' polarisation beyond it. The motion and its forces are only those within the cell. By the forces that set off that motion, the phonons' mean energy is 93 meV, and so the Huang–Rhys factor is 8.8. That makes the band 0.65 eV wide at half its height in the cold, and 0.67 eV at 300 K. The two states' parabolas cross 6.0 eV up, which is the classical barrier to capture without light. Any error in HSE06's gap passes into these energies. Stiff modes rule the phonons' mean energy, so the Huang–Rhys factor is a lower bound. The hole is taken from its band's edge, though by this method it first traps itself in this crystal, by 0.32 eV, which would lower the zero-phonon line by as much. In our tests of an earlier version of this method in GaN, emission peaks were 0.15 to 0.9 eV too low, or 4 to 26% of its gap.", "By this method an electron also traps itself in the perfect crystal, by 0.57 eV, so no more than the rest of its depth binds it to the defect.", "O₂ is taken as no richer than at 1000 K and 1 bar, and all else is at 0 K. With the Fermi level less than 3.34 eV above the valence-band top its energy is below zero, so it would form until it had pushed the Fermi level back.", "HSE06 often makes so wide a gap too narrow, by a few tenths of an eV or, in the widest, by over 2 eV, so levels may lie further from one edge or both than is given, and one just inside the true gap may be missed. The edges' error also passes into the formation energies of charged states, and of those with a shallow or localised carrier.", "The chemical potentials rest on energies at 0 K in r²SCAN, by our DFT code, of the elements, the host and any competing phases, each relaxed within its symmetry and searched for lower magnetic states in small cells. Those phases were picked from lists of known and predicted crystals by earlier calculations and learned potentials' estimates, so one may have been missed. Unmeasured cells that seem to be only the host with a little of the guest weren't counted."], "on HSE06": ["Our DFT code then relaxed the perfect cell and three of the defect's structures in HSE06, on the same lattice. The perfect cell's atoms moved by up to 0.01 Å, which gained 0.02 eV, and the defect's structures were given the same moves beforehand. The valence-band top and the gap of 6.46 eV are HSE06's by our DFT code for the crystal's own cell, whose atoms were relaxed likewise, but on a k-mesh and with its symmetry kept. That widened the gap by 0.01 eV.", "At each structure's end our DFT code searched for a lower electronic state, with the net spin free. The atoms were held in that search, so it can miss a state that is lower only once they have moved. For the states that count it found none more than 0.03 eV lower.", "With r²SCAN, VASP also relaxed the states that are stable or nearly so in a larger supercell, of 252 atoms whose images lie 14.5 Å apart, and corrected them likewise. That changed their energies by 0.00 eV at +1 and −0.03 eV at 0. HSE06 wasn't run in that cell, and its energies at those charges are given the same changes. Any other charge takes the change of the nearest one that was repeated without a trapped carrier. Where its own electron is spread and not trapped, that state takes the change of the one without it.", "As the Fermi level rises through the gap, the defect's charge goes from +1 to 0. (+1/0) lies 5.78 eV above the valence-band top and 0.68 eV below the conduction-band bottom. No negative state was found to be stable in the gap (but no starting structure put a second electron into the first one's distortion).", "Counting from the valence-band top, the study from r²SCAN's energies, in HSE06's gap of 6.45 eV on r²SCAN's structure, has (+1/0) at 5.29 eV. That study's energy at a charge of 0 isn't plain r²SCAN's, whose self-interaction tends to spread a carrier. The trapped electron's energy is taken from its orbital, as calculated in the same structure without that carrier.", "At a charge of +1, it has 4 O at 1.82 to 1.87 Å. At a charge of 0, with one unpaired electron and 72% of the atoms' spin on one Zr, it has 4 O at 1.84 to 1.91 Å.", "The defect's own relaxation in HSE06 gained 0.01 eV at +1 and 0.00 eV at 0. With self-interaction taken out, the study in r²SCAN traps an electron 1.16 eV from the conduction-band bottom, at a charge of 0. Methods can differ by half an eV or more on such a carrier, even on one structure.", "At a charge of 0 the defect can capture a hole from the valence-band top, which frees 5.78 eV. The atoms then move, by 1.3 amu^½ Å in mass-weighted distance, and give 0.89 eV to phonons, so the emission peaks at 4.89 eV. Of that relaxation, 0.32 eV is the correction for the cell's size, mostly for the ions' polarisation beyond it. The motion and its forces are only those within the cell. By the forces that set off that motion, the phonons' mean energy is 92 meV, and so the Huang–Rhys factor is 9.7. That makes the band 0.67 eV wide at half its height in the cold, and 0.69 eV at 300 K. The two states' parabolas cross 6.7 eV up, which is the classical barrier to capture without light. Any error in HSE06's gap passes into these energies. Stiff modes rule the phonons' mean energy, so the Huang–Rhys factor is a lower bound. This hybrid's light, as it's calculated here, wasn't checked against measurement.", "HSE06 often makes so wide a gap too narrow, by a few tenths of an eV or, in the widest, by over 2 eV, so levels may lie further from one edge or both than is given, and one just inside the true gap may be missed."], "on DD-RSH-CAM": ["Our DFT code then relaxed the perfect cell and three of the defect's structures in DD-RSH-CAM, on the same lattice. The perfect cell's atoms moved by up to 0.01 Å, which gained 0.13 eV, and the defect's structures were given the same moves beforehand. The valence-band top and the gap of 8.00 eV are DD-RSH-CAM's by our DFT code for the crystal's own cell, whose atoms were relaxed likewise, but on a k-mesh and with its symmetry kept. That narrowed the gap by 0.01 eV. DD-RSH-CAM's share of exact exchange falls from 100% at short range to 26% at long range, which is the inverse of the crystal's electronic permittivity, and is half way between at 0.3 Å. Where a band edge is made of d levels whose shell isn't full, DD-RSH-CAM's gap can be far too wide: by 1 to 3 eV in the monoxides from MnO to NiO (Liu et al., 2020, J. Phys.: Condens. Matter 32, 015502). In our tests it is 0.7 eV too wide in TiO₂, whose shell is empty, and in LiCoO₂, whose cobalt has no moment, it is 6.5 eV where HSE06 gives 4.2.", "At each structure's end our DFT code searched for a lower electronic state, with the net spin free. The atoms were held in that search, so it can miss a state that is lower only once they have moved. For the states that count it found none more than 0.03 eV lower.", "With r²SCAN, VASP also relaxed the states that are stable or nearly so in a larger supercell, of 252 atoms whose images lie 14.5 Å apart, and corrected them likewise. That changed their energies by 0.00 eV at +1 and −0.03 eV at 0. DD-RSH-CAM wasn't run in that cell, and its energies at those charges are given the same changes. Any other charge takes the change of the nearest one that was repeated without a trapped carrier. Where its own electron is spread and not trapped, that state takes the change of the one without it.", "As the Fermi level rises through the gap, the defect's charge goes from +1 to 0. (+1/0) lies 6.67 eV above the valence-band top and 1.33 eV below the conduction-band bottom. No negative state was found to be stable in the gap (but no starting structure put a second electron into the first one's distortion).", "Counting from the valence-band top, the study from r²SCAN's energies, in HSE06's gap of 6.4 eV, has (+1/0) at 5.29 eV. That puts (+1/0) 1.16 eV below HSE06's conduction-band bottom. That study's energy at a charge of 0 isn't plain r²SCAN's, whose self-interaction tends to spread a carrier. The trapped electron's energy is taken from its orbital, as calculated in the same structure without that carrier.", "At a charge of +1, it has 4 O at 1.81 to 1.86 Å. At a charge of 0, with one unpaired electron and 75% of the atoms' spin on one Zr, it has 4 O at 1.82 to 1.90 Å.", "The defect's own relaxation in DD-RSH-CAM gained 0.02 eV at +1 and 0.28 eV at 0. With self-interaction taken out, the study in r²SCAN traps an electron 1.16 eV from the conduction-band bottom, at a charge of 0. Methods can differ by half an eV or more on such a carrier, even on one structure.", "At a charge of 0 the defect can capture a hole from the valence-band top, which frees 6.67 eV. The atoms then move, by 1.3 amu^½ Å in mass-weighted distance, and give 0.95 eV to phonons, so the emission peaks at 5.72 eV. Of that relaxation, 0.33 eV is the correction for the cell's size, mostly for the ions' polarisation beyond it. The motion and its forces are only those within the cell. By the forces that set off that motion, the phonons' mean energy is 93 meV, and so the Huang–Rhys factor is 10. That makes the band 0.70 eV wide at half its height in the cold, and 0.72 eV at 300 K. The two states' parabolas cross 8.6 eV up, which is the classical barrier to capture without light. Any error in DD-RSH-CAM's gap passes into these energies. Stiff modes rule the phonons' mean energy, so the Huang–Rhys factor is a lower bound. This hybrid's light, as it's calculated here, wasn't checked against measurement."]}, "run_times": ["HSE06 single point, with a search for lower states, in our DFT code, 2 runs (96 to 97 atoms): 182 to 424 s each on 8 vCPUs (AMD EPYC).", "HSE06 relaxation, with a search for lower states, in our DFT code, 4 runs (96 to 97 atoms): 592 to 3,844 s each on 8 vCPUs (Intel Xeon).", "HSE06 band edges of the host in our DFT code (12 atoms): 14 s on 16 vCPUs (AMD EPYC).", "HSE06 relaxation of the host's own cell in our DFT code (12 atoms): 37 s on 8 vCPUs (Intel Xeon).", "HSE06 band edges of the host in our DFT code (12 atoms): 145 s on 8 vCPUs (Intel Xeon).", "DD-RSH-CAM single point, with a search for lower states, in our DFT code, 2 runs (96 to 97 atoms): 253 to 769 s each on 8 vCPUs (AMD EPYC).", "DD-RSH-CAM relaxation, with a search for lower states, in our DFT code, 4 runs (96 to 97 atoms): 606 to 5,984 s each on 8 vCPUs (Intel Xeon).", "DD-RSH-CAM band edges of the host in our DFT code (12 atoms): 18 s on 16 vCPUs (AMD EPYC).", "DD-RSH-CAM relaxation of the host's own cell in our DFT code (12 atoms): 68 s on 8 vCPUs (AMD EPYC).", "DD-RSH-CAM band edges of the host in our DFT code (12 atoms): 216 s on 8 vCPUs (Intel Xeon).", "HSE06 single point of a reference in our DFT code (1 atoms): 10 s on 8 vCPUs (AMD EPYC).", "r²SCAN single point, with a search for lower states, in our DFT code, 3 runs (96 to 97 atoms): 50 to 110 s each on 8 vCPUs (AMD EPYC, Intel Xeon).", "r²SCAN single point of a reference in our DFT code (1 atoms): 3 s on 8 vCPUs (AMD EPYC)."]}